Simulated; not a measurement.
{"formula": "Ba2RhAg", "space_group": "P2_1/m", "property": "plasma frequency and Fermi velocity", "method": {"name": "r²SCAN", "program": "The DFT code and BoltzTraP2 26.3.1", "known_error": "In our tests on 28 metals, its plasma frequencies missed the measured ones by 13% in the median and were mostly too high, most of all in the magnets Fe and FeSn, at 1.7 and 2.6 times the measured."}, "notes": ["BoltzTraP2 interpolated the bands from 4582 irreducible k-points. The sums over the Fermi surface are at 300 K, without spin–orbit coupling. The plasma frequency is Drude's, unscreened. All electrons are taken to have one mean free path λ, which isn't calculated. Correlations that make electrons heavier are left out."], "structure": {"cell": {"a": 6.567, "b": 4.538, "c": 9.033, "beta": 110.61}, "sites": [["Ba", "2e", 0.2219, 0.25, 0.4467], ["Ba", "2e", 0.2285, 0.25, 0.9146], ["Rh", "2e", 0.626, 0.25, 0.281], ["Ag", "2e", 0.6415, 0.25, 0.7844]], "relaxed_in": "r²SCAN", "starting_structure": "a calculated one from the Alexandria database"}, "values": {"plasma_frequency_eV": 1.78, "rms_fermi_velocity_1e5_m_per_s": 4.58, "resistivity_times_mean_free_path_1e-16_ohm_m2": 74.3, "lowest_plasma_frequency_eV": 1.41, "highest_plasma_frequency_eV": 2.3, "resistivity_times_mean_free_path_along_best_axis_1e-16_ohm_m2": 46.8, "resistivity_times_mean_free_path_along_worst_axis_1e-16_ohm_m2": 107}, "ground_state": {"method": "r²SCAN", "program": "dft", "energy_above_hull_meV_per_atom": 23, "magnetic_order": "none"}, "notes_on_the_results": {"notes": ["The plasma frequency is 2.30 eV along b, 1.49 at 14° from the normal to the bc plane and 1.41 at 14° from c, with a root mean square of 1.78. On their own k-mesh, these sums have 0.18 states per eV and atom at the Fermi level.", "The resistivity times λ is 46.8 × 10⁻¹⁶ Ω m² along b, 103 at 4° from [101] and 107 at 15° from [10−1], with a harmonic mean of 74.3."]}, "run_times": {"this_property": ["r²SCAN single point with band energies, 13 runs (8 atoms, 200 k-points): from 13 s (bands at 93 k-points) to 37 s (bands at 1,145 k-points) on 16 vCPUs (AMD EPYC), summing to 5.2 min.", "BoltzTraP2, band interpolation and Boltzmann transport, 4 runs (8 atoms): from 2 s (4 bands, 600 irreducible k-points) to 12 s (5 bands, 1,691 irreducible k-points) on 4 vCPUs (AMD EPYC), summing to 21 s.", "BoltzTraP2, band interpolation and Boltzmann transport (8 atoms, 5 bands, 4,582 irreducible k-points): 48 s on 32 vCPUs (AMD EPYC).", "Together these used 1.8 vCPU-hours."]}}